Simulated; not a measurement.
{"formula": "Na2U2ZrS6", "space_group": "C2/m", "property": "magnetic ground state among collinear orders", "method": {"name": "r²SCAN", "program": "dft", "known_error": "On compounds of Ce, Yb and the actinides in our tests, it told rightly whether a magnet has a net moment or is an antiferromagnet in 29 of 41, and gave moments to 30 of 43 that have no magnetic order. Its competing phases and elements may have used any of our builds. Put on one zero, their energies agreed within 0.13 meV per atom in nine of ten, but about one magnetic run in fifty ended in another state."}, "notes": ["The moments are spins alone, and a site's is that within a sphere whose radius is about 0.4 of its atom's shortest bond.", "The values with spin–orbit coupling rest on a further run, with no atom moved and the spins started along c. All the others leave it out. A small change in an actinide's spin doesn't show that the coupling matters little.", "The polarisation is averaged over about 0.1 eV.", "A partly filled 5f shell has several states in r²SCAN, and a calculation can end in one that is up to 0.1 eV per atom above the lowest, with another gap and another ranking of the magnetic orders.", "The moments on uranium are the spins alone, without the orbital moment, which opposes the spin and is usually as large or larger. The real moments on uranium, and their order, may be quite different, or they may vanish.", "r²SCAN can give a metal moments that are too large, or that the real one lacks, and can choose the wrong order."], "caution": "Some of these results are doubtful; see the notes after them.", "values": {"magnetic_order": "ferromagnetic", "kind_of_order_is_decided_in_this_method": false, "net_moment_μB_per_formula_unit": 6.0, "magnetisation_T": 0.26, "site_moments_μB": {"U": 2.39, "Zr": 0.25}, "spin_polarisation_at_fermi_level_percent": 100, "whole_band_gap_of_the_insulating_spin_eV": 2.8, "with_spin_orbit": {"sizes_of_spin_moments_μB": {"U": 2.25, "Zr": 0.27}, "net_spin_moment_μB_per_formula_unit": 5.77}, "without_it_on_the_same_k_points": {"sizes_of_spin_moments_μB": {"U": 2.39, "Zr": 0.25}, "net_spin_moment_μB_per_formula_unit": 6.0}, "list_of_orders_from_another_structure_or_filling": [{"order": "spins opposed in none of the U–U pairs at 3.87 Å, half at 3.99 Å and all at 7.04 Å", "energy_meV_per_magnetic_atom": -15.4}, {"order": "spins opposed in none of the U–U pairs at 3.87 Å, half at 3.99 Å and none at 7.04 Å", "energy_meV_per_magnetic_atom": -15.3}, {"order": "parallel spins", "energy_meV_per_magnetic_atom": 0}, {"order": "spins opposed in none of the U–U pairs at 3.87 Å, none at 3.99 Å and all at 7.04 Å", "energy_meV_per_magnetic_atom": 1.3}, {"order": "spins opposed in all of the U–U pairs at 3.87 Å, half at 3.99 Å and all at 7.04 Å", "energy_meV_per_magnetic_atom": 4.6}]}, "structure": {"cell": {"a": 6.88, "b": 11.745, "c": 7.065, "beta": 108.55}, "sites": [["Na", "4g", 0, 0.1678, 0], ["U", "4h", 0, 0.3353, 0.5], ["Zr", "2c", 0, 0, 0.5], ["S", "4i", 0.2353, 0, 0.2757], ["S", "8j", 0.2306, 0.1596, 0.7232]], "relaxed_in": "r²SCAN", "starting_structure": "a calculated one from the Alexandria database"}, "ground_state": {"method": "r²SCAN", "program": "dft", "energy_above_hull_meV_per_atom": 43}, "notes_on_the_results": {"notes": ["By their coarse meshes of k-points, the list's energies can be several meV off.", "The runs in the list of orders had another structure, spin state or filling of the orbitals than the ground state, so their energies don't measure the coupling of its spins.", "The magnetic order is undecided, since an order that lay near or below parallel spins in rougher runs has no final run on this structure. The values are for the lowest that has one.", "This is the lowest state found from 13 collinear starts. The list's distances and energies, per U, are from rougher runs with fewer k-points, on the structure to which parallel spins first relaxed. With the two compared states relaxed and with the full k-points, the best other state lies 18.8 meV per U higher. The list leaves out further states, from +4.6 up.", "Parallel spins gain 37 meV per U in another structure, to which an opposed order led. Much of that gain may come from another filling of the f orbitals, and not from the atoms' moves.", "Another order, which lay 15.3 meV per U below parallel spins in the rougher runs, has no final run on this state's structure. So their lead may be smaller.", "It is a half-metal, with its gap in the minority spin. r²SCAN puts the filled 5f levels of uranium too high and the empty ones too low, which can close a gap, and then makes its magnetic order and spin polarisation unreliable.", "The ground state's bands, in r²SCAN, touch or overlap only slightly, and that functional can close a real gap."]}}